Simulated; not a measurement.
{"formula": "Ba2CaCr2O6", "space_group": "I4/mmm", "property": "magnetocrystalline anisotropy and orbital moments", "method": {"name": "r²SCAN with spin–orbit coupling, in the projected form, by second variation", "program": "dft", "known_error": "Our tests hardly cover such a crystal, and so don't give its error. r²SCAN has no unique form for spins that can tilt. On 60 random magnets with small cells, in the DFT code but with older PAW data and coarser k-meshes, the spin–orbit part in its multicollinear form, which we trust less, differed from the projected form's by a median of 21%, and had the other sign for 6. In the projected form, second variation came within 10% of self-consistent runs for 56 of the 58 of those that had both."}, "notes": ["In the calculated order, spins are opposed in all of the Cr–Cr pairs at 3.70 Å and in none at 3.93 Å. The real crystal's pattern can be another.", "The anisotropy is for 0 K, and includes the dipolar energy. We haven't tested the orbital moments against measurements.", "An element's sites are numbered as they come in the structure.", "The remaining notes are on the crystal's structure and ground state.", "In our tests on oxides, the gap in r²SCAN with a U missed measured ones by 0.5 eV on average, and was about as often too wide as too narrow.", "r²SCAN+U can choose the wrong magnetic order, or give one to a crystal that really has none."], "caution": "Some of these results are doubtful; see the notes after them.", "structure": {"cell": {"a": 3.926, "c": 20.15}, "sites": [["Ba", "4e", 0, 0, 0.1776], ["Ca", "2a", 0, 0, 0], ["Cr", "4e", 0, 0, 0.4081], ["O", "4e", 0, 0, 0.3141], ["O", "8g", 0, 0.5, 0.0758]], "relaxed_in": "r²SCAN+U (U = 1 eV on Cr)", "starting_structure": "a calculated one from the Open Quantum Materials Database"}, "values": {"anisotropy_constant_MJ_per_m3": -0.062, "anisotropy_energy_meV_per_magnetic_atom": -0.03, "easy_plane_at_right_angles_to": "c", "direction_is_clear_of_the_known_error": false, "orbital_moments_μB": {"spins along c": {"Cr": -0.023, "O1": 0.0}, "spins along a": {"Cr": -0.027, "O1": 0.003}}}, "ground_state": {"method": "r²SCAN+U", "program": "dft", "energy_above_hull_meV_per_atom": 39, "magnetic_order": "antiferromagnetic"}, "notes_on_the_results": {"notes": ["These values may be far off, even in sign, since it is an insulator whose Cr has 3 of one spin's d orbitals, and none of the other's, over 80% full, but doesn't lie in an octahedron of anions.", "Spin–orbit coupling is added to the collinear state by second variation. In r²SCAN the spin moments within atomic spheres are Cr ±2.30, O2 ±0.03 μB. This calculation leaves out the U, so its moments and gap differ from the ground state's. Without spin–orbit coupling, and on a rough k-mesh, the gap is about 0.7 eV.", "The spins come out lying in the plane at right angles to c. Along c they cost 0.0300 meV per magnetic atom more, so K = −0.062 MJ/m³, to within about 0.038 from the k-points and their smearing. K is too near its error, so which direction is easier isn't settled.", "In meV per magnetic atom, the energy along a less that along c is made of +0.029 from spin–orbit coupling in second variation and −0.059 from the dipolar fields between the atoms (without a sample's shape). Half the change in each element's spin–orbit energy is Ba +0.008, Ca +0.000, Cr +0.017, O +0.003. That splits what two elements cause together equally between them, and would add up to the first part if second order were exact.", "Orbital moments are means over a site's atoms, projected on orthogonalised (Löwdin) atomic orbitals, in second variation, and positive where parallel to the atom's spin.", "The dipolar part is summed over the spin density of the run without spin–orbit coupling. It leaves out each atom's field on itself, taking an atom to be all the points that lie nearest to it. With touching spheres as the atoms, it would be −0.057 meV per magnetic atom, in place of −0.059.", "In its projected form, r²SCAN sees the spin density only along the direction that is being tested, so a tilt of the spins away from that direction has no exchange field.", "The finest k-mesh has 1,176 points, with a smearing of 0.05 eV. The directions are compared by their free energies at that smearing. The PAW data and the cutoff, of 594 eV, are the defaults of the DFT code."]}, "run_times": {"this_property": ["r²SCAN single point (11 atoms, 147 k-points, spin-polarised): 34 s on 4 vCPUs (Intel Xeon).", "NumPy and SciPy, dipolar sum over the spin density: 8 s on 4 vCPUs (Intel Xeon).", "r²SCAN single point with force-theorem magnetic anisotropy, continued from the converged state (11 atoms, 147 k-points, 1,176-point k-mesh for the non-self-consistent bands, spin-polarised): 3.6 min on 4 vCPUs (Intel Xeon).", "Together these used 17 vCPU-minutes."]}}